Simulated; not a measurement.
{"formula": "Li3AlF6", "space_group": "Pna2_1", "property": "point defect", "of": {"defect": "interstitial F"}, "method": {"name": "HSE06 supercell at one k-point, with the atoms held where r²SCAN left them after a search in PBEsol, and corrected for its size", "program": "VASP 6.6.1, with our DFT code for the band gap and the permittivities, and pydefect 0.10.1 for the correction"}, "notes": ["Charges from +1 to −1 were calculated, in a supercell of 80 atoms whose images lie 9.5 Å apart. There, at one mean-value k-point, away from Γ, VASP relaxed nine defect structures with PBEsol, and then, with r²SCAN, the best at each charge that the defect held. A relaxation stops, often at its first step in the second functional, once it is predicted to gain under 4 meV more in the first or 8 meV in the second, and that gain is counted. One that runs out of steps may have up to 50 meV left. The size correction (after Kumagai and Oba) uses a static permittivity of 6.8 to 7.7 by axis.", "Each charge's spin was chosen at a k-point that splits degenerate levels, and in PBEsol unless another came close there, so a higher one may be the true one. Only its likeliest places were calculated, so a lower one may have been missed. Only the nearest neighbours are listed, so longer bonds may be left out.", "The remaining notes are on the crystal's structure and ground state.", "The gap of a halide in r²SCAN is typically 25 to 35% too narrow, by our tests."], "caution": "Some of these results are doubtful; see the notes after them.", "values": {"host_band_gap_eV": 10.7, "stable_charges": [1, 0, -1], "transition_levels": [{"charges": "+1/0", "above_valence_band_eV": 1.25, "below_conduction_band_eV": 9.44}, {"charges": "0/-1", "above_valence_band_eV": 2.76, "below_conduction_band_eV": 7.93}]}, "structure": {"cell": {"a": 9.433, "b": 8.188, "c": 4.853}, "sites": [["Li", "4a", 0.1041, 0.0474, 0], ["Li", "4a", 0.1253, 0.6452, 0.4892], ["Li", "4a", 0.1464, 0.4517, 0.994], ["Al", "4a", 0.1285, 0.2597, 0.496], ["F", "4a", 0.0127, 0.4101, 0.6645], ["F", "4a", 0.0241, 0.257, 0.1847], ["F", "4a", 0.0279, 0.0971, 0.6445], ["F", "4a", 0.2255, 0.4334, 0.356], ["F", "4a", 0.237, 0.2659, 0.8009], ["F", "4a", 0.2458, 0.1173, 0.3221]], "relaxed_in": "r²SCAN", "starting_structure": "a calculated one from the Materials Project"}, "ground_state": {"method": "r²SCAN", "program": "our DFT code", "energy_above_hull_meV_per_atom": 0, "magnetic_order": "none"}, "notes_on_the_results": {"notes": ["VASP then ran HSE06 on three of the defect's structures and on the perfect cell, with the atoms held. Those are the states that were stable in r²SCAN or might become so, and the hybrid hasn't tested any other charge. The valence-band top is the perfect cell's highest level, moved by r²SCAN's step from its k-point to the true top, and the gap of 10.7 eV is HSE06's by our DFT code.", "As the Fermi level rises through the gap, the defect's charge goes from +1 to 0, then −1. (+1/0) lies 1.25 eV above the valence-band top and 9.44 eV below the conduction-band bottom. (0/−1) lies 2.76 eV above the valence-band top and 7.93 eV below the conduction-band bottom.", "Counting from the valence-band top, the study from r²SCAN's energies, in the same gap, has (+1/0) at 1.51 eV; (0/−1) at 2.94 eV.", "At a charge of −1, it has 4 Li at 1.84 to 1.89 Å. At a charge of 0, with one unpaired electron and 65% of the atoms' spin on one F, it has 2 F at 1.94 to 2.03 Å and 2 Li at 1.96 to 2.02 Å. At a charge of +1, it has 2 F at 1.68 to 1.72 Å.", "At a charge of +1, HSE06 leaves a force of 1.0 eV/Å, net of any in the perfect cell, on an atom, so that state might gain up to some tenths of an eV by relaxing.", "In the study in r²SCAN, the last hole at a charge of +1 is bound hardly more deeply, if at all, than one that traps itself in the perfect crystal, which gains 2.03 eV with its self-interaction avoided. So it may belong or pass to the host, and that charge may not be stable. HSE06 often makes so wide a gap too narrow, by a few tenths of an eV or, in the widest, by over 2 eV, so levels may lie further from one edge or both than is given, and one just inside the true gap may be missed.", "Another form of this crystal is 2 meV per atom lower, so this one may be unstable to a distortion that this supercell can't hold."], "on_the_method": {"known_error": "This sort of defect wasn't checked systematically, but donors' levels deeper than 0.1 eV were 0.3 eV from measured ones on average, and anion vacancies' 0.5 eV."}}, "run_times": {"this_property": ["Our DFT code, r²SCAN single point (40 atoms, 45 k-points): 24 s on 4 vCPUs (Intel Xeon).", "Our DFT code, HSE06 single point (40 atoms, 16 k-points): 1.8 min on 16 vCPUs (AMD EPYC).", "Our DFT code, r²SCAN single point with band energies (40 atoms, 54 k-points, bands at 4 k-points): 10 s on 16 vCPUs (AMD EPYC).", "Our DFT code, r²SCAN DFPT Γ-point phonons, permittivity and Born charges with their ground state (40 atoms, 45 k-points, further k-points of its own for the field's response): 2.6 min on 16 vCPUs (AMD EPYC).", "pydefect, finite-size charge corrections, 11 runs: 2 to 4 s each on 4 vCPUs, summing to 26 s.", "Its runs, timed or not, include those on the perfect crystal, and the semilocal search for the defect's structures."]}}